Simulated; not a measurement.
{"formula": "Au2In3Sn", "space_group": "R3m", "property": "optical response and colour of a metal", "method": {"name": "r²SCAN", "program": "dft", "known_error": "In our tests on 21 metals, its reflectance near 633 nm missed the measured one by 4 percentage points in the median, but by 19 to 28 in copper, TiN and AuAl₂, and in an earlier test by 38 in VN."}, "notes": ["The spectrum is that of independent particles, without local fields or spin–orbit coupling. The free electrons' damping isn't calculated, but taken as 0.1 eV. The transitions between bands are smeared by 0.1 eV, and their lifetimes, which would smooth peaks and dips, are left out.", "A reflectance is a flat surface's at normal incidence, and the colour is that of its mirror reflection in daylight. They and ε are means over polarisations. The film is free-standing and has that mean ε, and the sunlight is AM1.5G. The sphere is far smaller than the wavelength, and a value for a range is a mean over photon energy.", "r²SCAN puts the filled d bands of Au too high, so any transitions from them begin too low, in a true metal by some tenths of an eV.", "The lowest plasmon is taken as the first energy at which ε₁ rises through zero with an ε₂ under 2, or under 5 if that zero is sharp. The strongest peak of energy loss can lie far higher. Over 8 eV ε₁ often grazes zero, so the plasmon can be many eV wide, and another zero could have counted. Its energy hasn't been tested against measurement.", "The remaining notes are on the crystal's structure and ground state.", "r²SCAN puts grey tin, the reference for Sn, about 0.1 eV per atom too far below white tin, the metal (against the real difference in Mehl et al., arXiv:2010.07168). So a metal's formation energy can be about 0.1 eV too high for each Sn atom, as our fit to measured intermetallics also finds, with a wide scatter. That changes its energy above the hull only where elemental Sn is a competing phase."], "structure": {"cell": {"a": 4.669, "c": 22.994}, "sites": [["Au", "3a", 0, 0, 0], ["Au", "3a", 0, 0, 0.5006], ["In", "3a", 0, 0, 0.1233], ["In", "3a", 0, 0, 0.3757], ["In", "3a", 0, 0, 0.6271], ["Sn", "3a", 0, 0, 0.8757]], "relaxed_in": "r²SCAN", "starting_structure": "a calculated one, made by putting other elements into a structure from the Materials Project or the Crystallography Open Database and relaxing it with the learned potential PET-OMat"}, "values": {"unscreened_plasma_energy_of_free_electrons_eV": 6.66, "polarisation_of_plasmon_and_onset": "none, as they are those of the mean ε", "lowest_plasmon_eV": 11.88, "interband_onset_eV": null, "reflectance_percent": {"450 nm": 76, "550 nm": 77, "633 nm": 73, "650 nm": 72}, "permittivity_at_633_nm": {"ε1": -19, "ε2": 39}, "interband_ε2": {"0.5 eV": 85, "0.75 eV": 33, "1 eV": 21, "1.25 eV": 20, "1.5 eV": 26, "2 eV": 36, "3 eV": 9.1, "5 eV": 3.5}, "plasmonic_quality_−ε1/ε2_at_633_nm": 0.5, "colour_CIELAB": {"L*": 90, "a*": -3, "b*": 0, "C*": 3}, "sunlight_absorbed_by_an_opaque_piece_percent": 26, "daylight_through_a_10_nm_film_percent": 12, "width_of_hyperbolic_range_eV": 0.0, "absorption_of_a_small_sphere_in_water_um2_per_um3": {"400 to 700 nm": 8.6, "700 to 1350 nm": 4.2}, "mean_interband_ε2_from_800_to_2500_nm": 31}, "ground_state": {"method": "r²SCAN", "program": "dft", "energy_above_hull_meV_per_atom": 6, "magnetic_order": "none"}, "notes_on_the_results": {"notes": ["The free electrons' plasma energy is 6.66 eV (6.6 across c and 6.7 along c). The mean ε₁ first rises through zero at 1.49 eV, but with an ε₂ of 27 that is too damped to count as a plasmon. The lowest zero that is sharp, or has little loss, is the plasmon at 11.88 eV.", "Up to 8 eV, the mean ε₂ of the transitions between bands has a local peak of 46 at 1.8 eV. It is already over 1 at 0.3 eV, the lowest energy that is looked at, so no onset is given. A clear window, in which it stays under 1 just above the plasmon, is looked for only where the plasmon lies under 5 eV.", "Between 0.5 and 5 eV, a small sphere of it in water absorbs with its most prominent peak at 1.40 eV, where its cross-section for each volume is 6.3 μm² per μm³ and ε is −4.6 + 23i for the polarisation that absorbs most. By 5 eV that cross-section has risen further, to 148. The sphere's plasmon needs ε₁ near −3.5 and a small ε₂."]}, "run_times": {"this_property": ["r²SCAN single point with independent-particle optics (6 atoms, 500 k-points, 88 bands, k·p interpolation between the k-points): 68 s on 4 vCPUs (AMD EPYC)."]}}